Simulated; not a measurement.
{"formula": "ScIn2AlO6", "space_group": "R3", "property": "Pockels effect", "method": {"name": "r²SCAN perturbation theory for χ⁽²⁾, the Raman tensors, the Born charges and the vibrations at Γ, in a clamped cell at 0 K and at low optical frequency", "program": "The DFT code, with our own scripts for combining those by Veithen, Gonze and Ghosez's formula", "known_error": "In our tests on ten bulk crystals with gaps over 1.5 eV in r²SCAN, a main entry was typically 16% from the measured one and 0.6 to 1.3 times it, but three or four times off against films of AlN and GaN, and other entries were rougher."}, "notes": ["r is in Voigt's notation, with x along a and z along c. Symmetry gives the entries that aren't listed, and all change sign in the inverted crystal.", "Each largest value is over all polarisations of the light and directions of the field. The field's sense, which isn't given, is the one that makes r positive, and its parts' signs follow that.", "A field E changes the refractive index n by −n³rE/2.", "The remaining notes are on the crystal's structure and ground state.", "The gap in r²SCAN is typically 20 to 30% too narrow, by our tests."], "structure": {"cell": {"a": 5.272, "c": 13.995}, "sites": [["Sc", "3a", 0, 0, 0], ["In", "3a", 0, 0, 0.2148], ["In", "3a", 0, 0, 0.7201], ["Al", "3a", 0, 0, 0.5057], ["O", "9b", 0.0264, 0.7275, 0.5977], ["O", "9b", 0.0462, 0.3337, 0.1044]], "relaxed_in": "r²SCAN", "starting_structure": "a calculated one from the Alexandria database"}, "values": {"largest_r_pm_per_V": 3.62, "largest_n3r_pm_per_V": 28.6, "largest_n3r_over_the_permittivity_along_the_field_pm_per_V": 1.75, "of_the_largest_r": {"light_polarised": "along c", "field": "along c", "electrons_part_pm_per_V": -0.04, "ions_part_pm_per_V": 3.66, "clamped_permittivity_along_the_field": 16.4, "vibrations_that_give_most": [{"frequency_cm-1": 304, "part_pm_per_V": 2.15, "kinetic_energy": "53% on Sc and 40% on O"}, {"frequency_cm-1": 209, "part_pm_per_V": 1.48, "kinetic_energy": "41% on In, 37% on O and 13% on Sc"}]}, "r_pm_per_V": {"r33": -3.62, "r13": -1.85, "r11": 1.26, "r51": 0.06, "r41": -0.03, "r22": 0.02}, "electrons_parts_pm_per_V": {"r33": 0.04, "r13": 0.12, "r11": 0.42, "r51": 0.12, "r41": 0.0, "r22": -0.19}, "ions_parts_pm_per_V": {"r33": -3.66, "r13": -1.97, "r11": 0.85, "r51": -0.07, "r41": -0.03, "r22": 0.21}, "refractive_indices_for_light_polarised": {"across c": 2.055, "along c": 1.99}}, "ground_state": {"method": "r²SCAN", "program": "dft", "energy_above_hull_meV_per_atom": 64, "magnetic_order": "none"}, "notes_on_the_results": {"notes": ["The electrons' response keeps r²SCAN's own gap, which is about 3.3 eV on its k-mesh, though a mesh can miss the band edges. The cell is clamped, as above its acoustic resonances, so the part that a piezoelectric strain adds is left out.", "The product n³r is largest for about the same light and field as r.", "The ratio of n³r to the clamped permittivity along the field is largest for about the same light and field as r."]}, "run_times": {"this_property": ["r²SCAN DFPT Raman tensors and χ⁽²⁾ with their ground state (10 atoms, 3×3×3 k-mesh, 5×5×5 k-mesh for the density and further k-points of its own for the field's response): 69 s on 16 vCPUs (Intel Xeon).", "r²SCAN DFPT Γ-point phonons, permittivity and Born charges with their ground state (10 atoms, 98 k-points, further k-points of its own for the field's response): 29 s on 16 vCPUs (Intel Xeon).", "Together these used 26 vCPU-minutes."]}}